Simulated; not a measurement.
{"material": "CaTl3", "space_group": "Pm-3m (221)", "method": "Plane-wave PAW DFT in our DFT code, on a perfect, fully ordered crystal, which may really be disordered, or stable only at another pressure or temperature. The main method, r²SCAN, relaxed it at 0 K within its space group, and searched its primitive cell for a lower electronic or magnetic state. Its Fermi surface is in r²SCAN, PBEsol, LAK (the meta-GGA of Lebeda, Aschebrock and Kümmel), HSE06 and r²SCAN with spin–orbit coupling, all from that structure and any moments, with no further search. Spin–orbit coupling is left out unless it's named. The interpolated bands were cut into sheets at a row of energies, for a thermal mean at 295 K, and Chambers's formula was summed over the electrons' semiclassical orbits on them, without magnetic breakdown. Except in any section on phonons, the scattering isn't calculated. Every state is assumed to have either the same mean free path λ or the same relaxation time, whose size then cancels from the weak-field Hall coefficient.", "definitions": "The Hall tensor R is that of E = (R B) × J, and is negative for electrons. Its mean is a third of its trace. The Hall density is 1/|eR|, from that mean, and counts the carriers only for a single round pocket. ρλ is the resistivity times an equal path, and its mean is that of the mean conductivity. The Hall mobility is the size of the mean R over the mean resistivity, so in an anisotropic metal it mixes directions. It's left out where the anisotropy is extreme, or puts it above the mobility for every choice of axes. The ballistic conductance is per area of the named plane. x lies along a, y in the plane of a and b, and z at right angles to both.", "tests": "Our tests, as shares of a Hall tensor's largest component (or of 0.5e-10 m³/C, if that is more), for assumed scattering: in the main method, finer meshes and sheets moved about 4,000 metals' tensors at 0 K by a median 0.3%, about one in 100 by over 10%, and the worst by 56%. Our own sum over the triangles stands in for the orbits where the usual sheets failed, where ρλ differs over tenfold between directions, or where the tensors at 0 and 295 K lie very far apart. In PBEsol, VASP with BoltzTraP2 repeated 131 cells of up to 8 atoms within a median 2.5% for equal paths and 5% for equal times, though a tenth were over about 20% off, and the worst 73%. The finer settings moved the mean transverse magnetoresistance at 100 T nm by a median 0.3% of itself and up to 20%, where it's over 0.001%. HSE06's k-mesh is twice as coarse as the others', and neither it nor the phonons' meshes were tested.", "lab_check": "Our Hall coefficients missed their lab check, which was fixed beforehand for equal paths. In 15 nonmagnetic compounds at room temperature, two of them silicides and none an aluminide, the main method's differed from the measured ones by a median 59%, with one sign wrong, and 5 of 14 elements' signs were wrong too. For equal times the compounds' differed by 57%, with no sign wrong. With the phonons' own scattering they differed by 39%, with no sign wrong, in the 14 that gave a value. Most of the measurements are of films or were read off figures, and three doubtful ones were left out. Other studies of three of our worst misses, which we looked for only afterwards, differ from those used by up to tenfold and lie nearer to ours, so these figures may overstate our errors up to twofold.", "series": ["The Ca–Tl system: Hall coefficients", "Crystals in Pm-3m with 3 Tl and 1 X in the primitive cell: Hall coefficients", "Crystals in Pm-3m with 1 Ca and 3 X in the primitive cell: Hall coefficients"], "doubts": ["Some of these results are doubtful; see the notes after them."], "with_the_phonons'_scattering": {"method": "The linearised Boltzmann equation was solved at 295 K, at each functional's own 0 K lattice and without spin–orbit coupling, with harmonic phonons and their couplings from density-functional perturbation theory. It leaves out thermal expansion, anharmonicity, defects and all other scattering. The mean free path is ρλ over the resistivity, averaged over three axes.", "by_method": {"r²SCAN": {"Hall_coefficient_1e-10_m3_C": -0.837, "resistivity_uohm_cm": 18.0, "mean_free_path_nm": 5.62, "Hall_mobility_cm2_V_s": 4.7, "cell_lengths_A": [4.824, 4.824, 4.824]}, "PBEsol": {"Hall_coefficient_1e-10_m3_C": -0.512, "resistivity_uohm_cm": 14.9, "mean_free_path_nm": 6.39, "Hall_mobility_cm2_V_s": 3.4, "cell_lengths_A": [4.765, 4.765, 4.765]}, "RPBE": {"Hall_coefficient_1e-10_m3_C": -1.08, "resistivity_uohm_cm": 22.0, "mean_free_path_nm": 4.82, "Hall_mobility_cm2_V_s": 4.9, "cell_lengths_A": [4.991, 4.991, 4.991]}}, "the_resistivity's_lab_check": "This method missed its lab check. At room temperature the main method differed from the measured phonon-limited resistivities of 10 compounds by a factor of 1.6 on average (7 too low). Studies of one compound can differ by 70%. It differed from 16 less certain values, most of which include defects' resistance, by a factor of 1.9 on average (15 too low)."}, "Hall_coefficient_at_295_K_for_assumed_scattering_1e-10_m3_C": {"r²SCAN": {"equal_mean_free_paths": -1.35, "equal_relaxation_times": -1.18}, "PBEsol": {"equal_mean_free_paths": -1.06, "equal_relaxation_times": -0.938}, "LAK": {"equal_mean_free_paths": -1.3, "equal_relaxation_times": -1.21}, "HSE06": {"equal_mean_free_paths": -1.44, "equal_relaxation_times": -1.14}, "r²SCAN with spin–orbit coupling": {"equal_mean_free_paths": -2.48, "equal_relaxation_times": -3.6}}, "its_mean_for_equal_paths": {"sign": "All 5 methods with a value have it negative, though they share that assumption.", "range_across_methods_1e-10_m3_C": 1.42, "as_percent_of_their_mean_size": 93.0}, "from_that_mean": {"r²SCAN": {"sign": "as of electrons", "Hall_density_1e22_per_cm3": 4.63, "Hall_density_per_atom": 1.3, "Hall_mobility_for_each_nm_of_path_cm2_V_s": 1.33}, "PBEsol": {"sign": "as of electrons", "Hall_density_1e22_per_cm3": 5.89, "Hall_density_per_atom": 1.65, "Hall_mobility_for_each_nm_of_path_cm2_V_s": 1.08}, "LAK": {"sign": "as of electrons", "Hall_density_1e22_per_cm3": 4.79, "Hall_density_per_atom": 1.35, "Hall_mobility_for_each_nm_of_path_cm2_V_s": 1.3}, "HSE06": {"sign": "as of electrons", "Hall_density_1e22_per_cm3": 4.33, "Hall_density_per_atom": 1.21, "Hall_mobility_for_each_nm_of_path_cm2_V_s": 1.43}, "r²SCAN with spin–orbit coupling": {"sign": "as of electrons", "Hall_density_1e22_per_cm3": 2.51, "Hall_density_per_atom": 0.706, "Hall_mobility_for_each_nm_of_path_cm2_V_s": 1.56}}, "by_band_in_r²SCAN_for_equal_paths": {"about": "The bands near the Fermi level, upwards in energy, but for those with next to no part. Two that a screw axis sticks together on a face of the zone count as one.", "bands": [{"percent_of_the_conductivity": 25.2, "part_of_the_mean_Hall_coefficient_1e-10_m3_C": 2.71}, {"percent_of_the_conductivity": 60.4, "part_of_the_mean_Hall_coefficient_1e-10_m3_C": -3.52}, {"percent_of_the_conductivity": 14.4, "part_of_the_mean_Hall_coefficient_1e-10_m3_C": -0.544}]}, "magnetoresistance": {"about": "The rise of the resistivity in a field, in % and to no finer than 0.001, for equal paths. It depends only on the field times the path. A mean is over fields and currents along x, y and z. These values have no lab check.", "transverse_mean": {"r²SCAN": {"100 T nm": 2.2, "1000 T nm": 50.0}, "PBEsol": {"100 T nm": 2.2, "1000 T nm": 51.0}, "LAK": {"100 T nm": 2.2, "1000 T nm": 50.0}, "HSE06": {"100 T nm": 2.3, "1000 T nm": 51.0}, "r²SCAN with spin–orbit coupling": {"100 T nm": 1.1, "1000 T nm": 25.0}}, "longitudinal_mean": {"r²SCAN": {"100 T nm": 1.1, "1000 T nm": 18.0}, "PBEsol": {"100 T nm": 1.2, "1000 T nm": 18.0}, "LAK": {"100 T nm": 1.1, "1000 T nm": 17.0}, "HSE06": {"100 T nm": 1.1, "1000 T nm": 17.0}, "r²SCAN with spin–orbit coupling": {"100 T nm": 0.28, "1000 T nm": 5.2}}}, "Fermi_surface": {"r²SCAN": {"rho_lambda_1e-16_ohm_m2": 10.1, "mean_speed_1e5_m_s": 11.1, "ballistic_conductance_1e15_S_m2": {"(001)": 0.714, "(110)": 0.75, "(111)": 0.746}}, "PBEsol": {"rho_lambda_1e-16_ohm_m2": 9.77, "mean_speed_1e5_m_s": 10.5, "ballistic_conductance_1e15_S_m2": {"(001)": 0.739, "(110)": 0.776, "(111)": 0.771}}, "LAK": {"rho_lambda_1e-16_ohm_m2": 10.0, "mean_speed_1e5_m_s": 11.0, "ballistic_conductance_1e15_S_m2": {"(001)": 0.719, "(110)": 0.756, "(111)": 0.753}}, "HSE06": {"rho_lambda_1e-16_ohm_m2": 10.1, "mean_speed_1e5_m_s": 12.3, "ballistic_conductance_1e15_S_m2": {"(001)": 0.716, "(110)": 0.753, "(111)": 0.751}}, "r²SCAN with spin–orbit coupling": {"rho_lambda_1e-16_ohm_m2": 15.9, "mean_speed_1e5_m_s": 11.0, "ballistic_conductance_1e15_S_m2": {"(001)": 0.453, "(110)": 0.474, "(111)": 0.474}}}, "at_0_K": {"Hall_coefficient_1e-10_m3_C": {"r²SCAN": {"equal_mean_free_paths": -1.39, "equal_relaxation_times": -1.22}}, "largest_change_of_a_component_with_finer_meshes_and_sheets_in_r²SCAN": {"equal_mean_free_paths": {"1e-10_m3_C": 0.011, "percent_of_the_largest_component": 0.8}, "equal_relaxation_times": {"1e-10_m3_C": 0.007, "percent_of_the_largest_component": 0.5}}}, "copper_calculated_likewise": {"Hall_coefficient_at_295_K_1e-10_m3_C": {"with_the_phonons'_scattering": {"r²SCAN": -0.399, "PBEsol": -0.389, "RPBE": -0.477}, "equal_mean_free_paths": {"r²SCAN": -0.357, "PBEsol": -0.358, "LAK": -0.35, "HSE06": -0.375}, "equal_relaxation_times": {"r²SCAN": -0.452, "PBEsol": -0.453, "LAK": -0.444, "HSE06": -0.472}}, "transverse_magnetoresistance_at_100_T_nm_percent": {"r²SCAN": 0.027, "PBEsol": 0.027, "LAK": 0.027, "HSE06": 0.028}}, "structure_in_r²SCAN": {"conventional_cell": {"lengths_A": [4.8239, 4.8239, 4.8239], "angles_deg": [90.0, 90.0, 90.0]}, "primitive_vectors_A": [[4.8239, 0.0, 0.0], [0.0, 4.8239, 0.0], [0.0, 0.0, 4.8239]], "fractional_sites": [["Ca", 0.0, 0.0, 0.0], ["Tl", 0.0, 0.5, 0.5], ["Tl", 0.5, 0.0, 0.5], ["Tl", 0.5, 0.5, 0.0]]}, "notes_on_the_results": {"doubts": ["In r²SCAN its bands' parts of the mean Hall coefficient for equal paths nearly cancel, so unequal scattering could change even its sign."]}, "run_times": ["r²SCAN relaxation of the crystal, with a search for lower electronic states, in our DFT code (4 atoms): 20 s on 32 vCPUs (Intel Xeon).", "r²SCAN Fermi sheets at 295 K, with their orbits in a magnetic field, in our DFT code (4 atoms): 272 s on 16 vCPUs (Intel Xeon).", "r²SCAN Fermi sheets at 0 K, with their orbits in a magnetic field, in our DFT code, 2 runs (4 atoms): 40 to 74 s each on 16 vCPUs (Intel Xeon).", "PBEsol Fermi sheets at 295 K, with their orbits in a magnetic field, in our DFT code (4 atoms): 157 s on 16 vCPUs (Intel Xeon).", "LAK Fermi sheets at 295 K, with their orbits in a magnetic field, in our DFT code (4 atoms): 181 s on 16 vCPUs (Intel Xeon).", "HSE06 Fermi sheets at 295 K, with their orbits in a magnetic field, in our DFT code (4 atoms): 291 s on 16 vCPUs (AMD EPYC 9755).", "r²SCAN with spin–orbit coupling Fermi sheets at 295 K, with their orbits in a magnetic field, in our DFT code (4 atoms): 70 s on 16 vCPUs (Intel Xeon).", "r²SCAN phonons and their Hall coefficient, in our DFT code (4 atoms): 366 s on 32 vCPUs (Intel Xeon).", "PBEsol relaxation of the crystal, with a search for lower electronic states, in our DFT code (4 atoms): 51 s on 32 vCPUs (Intel Xeon).", "PBEsol phonons and their Hall coefficient, in our DFT code (4 atoms): 305 s on 32 vCPUs (AMD EPYC 9755).", "RPBE relaxation of the crystal, with a search for lower electronic states, in our DFT code (4 atoms): 19 s on 32 vCPUs (Intel Xeon).", "RPBE phonons and their Hall coefficient, in our DFT code (4 atoms): 284 s on 32 vCPUs (AMD EPYC 9755)."]}